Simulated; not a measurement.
{"formula": "SnO2", "space_group": "P4_2/mnm", "property": "a dopant's or impurity's charge states, levels and formation energy", "of": {"defect": "B on Sn's site"}, "series": ["Guests on Sn's site in SnO2 (P4_2/mnm)", "B on Sn's site in different crystals"], "results": {"r²SCAN": {"method": {"name": "r²SCAN supercell at one k-point, searched from several starting structures in PBEsol, corrected for its size, and set against HSE06's band edges, with the energies of the states that are stable or nearly so from a larger supercell of 144 atoms", "program": "VASP 6.6.1 for the supercells and the alignment of the band edges, and our DFT code for the host's permittivities, gap in HSE06 and competing phases, with our own scripts for the search, the relaxations and the size correction", "known_error": "As it's run here, 23 levels of single acceptors were 0.20 eV from measured ones on average, or 48% of their mean depth, and mostly too deep. It gave no value for 1 more, which may be the harder ones. The tests of the method as it's run here weren't blind: the calculation, and our rules for which values count, were refined after results on those cases had been seen, though nothing was fitted to them. With earlier builds and no larger supercell, a blind test missed our pass mark on 15 acceptors, whose depths were 0.20 eV from measured ones on average (75% of the mean depth), and mostly too large. Localised holes have come out as much as 0.8 eV too deep, which for Zn in Ga₂O₃ was 108% of the measured depth. Formation energies were checked only for 8 interstitial 3d metals in Si, and were 0.43 eV (16%) from measured ones on average, and mostly too low.", "formation_energies": "They are VASP's, all raised by 0.07 eV, which is our DFT code's difference from it on single points at a charge of −1, each with its own elements. That is because VASP's PAW files here are lighter."}, "values": {"host_band_gap_in_HSE06_eV": 2.85, "stable_charges": [3, 2, 0, -1], "transition_levels": [{"charges": "+3/+2", "above_valence_band_eV": 0.42, "below_conduction_band_eV": 2.44}, {"charges": "+2/0", "above_valence_band_eV": null, "below_conduction_band_eV": null}, {"charges": "0/-1", "rests_on": "the carrier's orbital in the distorted cell without it, which avoids self-interaction", "above_valence_band_eV": 1.58, "below_conduction_band_eV": 1.27, "kind": "hole localised at the defect"}], "formation_energy_with_fermi_level_at_valence_band_top_eV": {"+3": 1.86, "+2": 2.28, "+1": 3.95, "0": 4.47, "-1": 6.05}, "formation_energy_with_fermi_level_in_mid_gap_eV": 4.47, "growth_for_these_energies": {"favours_the_defect": "most", "chemical_potentials_from_elements_at_0_K_eV": {"B": -4.7, "Sn": -3.41}, "in_equilibrium_with": ["O₂ gas at 1000 K and 1 bar", "solid B₂O₃ from the Materials Project"]}, "unpaired_electrons": {"+3": 0, "+2": 1, "0": 1, "-1": 0}, "capture_of_a_carrier": {"charge_before": 0, "captures": "electron", "zero_phonon_line_eV": 1.27, "relaxation_energy_eV": 0.79, "mean_phonon_energy_meV": 64, "huang_rhys_factor": 12.4, "classical_barrier_to_nonradiative_capture_eV": 0.07, "emission_peak_if_radiative_eV": null, "emission_width_at_300_K_eV": null}, "further_charges_may_be_stable": true}, "bader_charges": {"method": "Bader's partition of r²SCAN's density in our DFT code, on VASP's structures and spins, in units of e. They are usually much smaller than formal charges.", "by_the_cell's_charge": {"+3": {"guest": 2.42, "atom_that_it_replaces": 2.63, "nearest_neighbours": [{"element": "O", "count": 3, "mean_charge": -1.46, "in_the_perfect_crystal": -1.31}]}, "+2": {"guest": 2.43, "atom_that_it_replaces": 2.63, "nearest_neighbours": [{"element": "O", "count": 4, "mean_charge": -1.2, "in_the_perfect_crystal": -1.31}]}, "−1": {"guest": 2.43, "atom_that_it_replaces": 2.63, "nearest_neighbours": [{"element": "O", "count": 3, "mean_charge": -1.48, "in_the_perfect_crystal": -1.31}]}}}, "second_code": {"method": "Our DFT code repeated the stable states in r²SCAN as single points on VASP's structures and spins, with its own PAW files and its own energies of the elements. It then searched each for a lower electronic state, with the spin free and the atoms held. The structures, the band edges, any change in a larger supercell and any hydrogen-like estimate are taken from the first calculation, so those aren't checked. For a localised carrier only the closed shell at its structure was repeated, since its energy is taken from that.", "levels_above_valence_band": {"(+3/+2)": {"VASP_eV": 0.42, "dft_eV": 0.47, "difference_as_percent_of_the_gap": 2.0}, "(0/−1)": {"VASP_eV": 1.58, "dft_eV": 1.54, "difference_as_percent_of_the_gap": -1.5}}, "formation_energy_from_the_elements_in_mid_gap": {"VASP_eV": 3.12, "dft_eV": 3.18, "difference_as_percent": 2.1}, "search_by_charge": {"+3": "It found no state more than 0.05 eV lower.", "+2": "It found no state more than 0.05 eV lower.", "−1": "It found no state more than 0.05 eV lower."}}, "g0w0": {"method": "Our DFT code ran G₀W₀ from r²SCAN, without spin–orbit coupling, on the host's own cell, with a k-mesh of 5×3×3, and on the defect's closed shells, with the supercell's 72 sites and one k-point. A closed shell's quasiparticle gives the level with the atoms held, and our own code corrects that for the cell's size, taking its charge as a point. VASP's energy of the relaxation that follows is added where an electron leaves, and subtracted where one arrives. A level that takes several electrons at once is the mean of its steps. These levels weren't converged in the cell's size or checked against measurements, and a d or f level can depend strongly on the functional from which G₀W₀ starts.", "host's_gap_eV": 3.28, "levels": {"(+3/+2)": {"r²SCAN's_level_as_percent_of_HSE06's_gap": 15, "G₀W₀'s_level_above_its_valence_band_eV": 0.64, "as_percent_of_its_gap": 20, "steps": [{"from_charge": 3, "to_charge": 2, "G₀W₀'s_level_with_the_atoms_held_eV": 2.89, "r²SCAN's_relaxation_energy_eV": 2.14, "change_in_a_larger_supercell_eV": -0.11}]}}}}, "HSE06": {"method": {"name": "HSE06 supercell at one k-point, with the atoms relaxed from where r²SCAN left them after a search in PBEsol, and corrected for its size, with r²SCAN's changes of energy in a larger supercell of 144 atoms", "program": "Our DFT code, after the semilocal runs in VASP 6.6.1, with our own scripts for the search, the relaxations and the size correction", "known_error": "As it's run here, 22 levels of single acceptors were 0.12 eV from measured ones on average, or 29% of their mean depth. It gave no value for 2 more, which may be the harder ones. The tests of the method as it's run here weren't blind: the calculation, and our rules for which values count, were refined after results on those cases had been seen, though nothing was fitted to them. It usually binds a localised hole less deeply than the study in r²SCAN does."}, "values": {"host_band_gap_eV": 2.86, "stable_charges": [3, 2, 0, -1], "transition_levels": [{"charges": "+3/+2", "above_valence_band_eV": 0.64, "below_conduction_band_eV": 2.23}, {"charges": "+2/0", "above_valence_band_eV": 1.22, "below_conduction_band_eV": 1.64}, {"charges": "0/-1", "above_valence_band_eV": 1.41, "below_conduction_band_eV": 1.46}], "capture_of_a_carrier": {"charge_before": 0, "captures": "electron", "zero_phonon_line_eV": 1.46, "relaxation_energy_eV": 1.2, "mean_phonon_energy_meV": 62, "huang_rhys_factor": 19.6, "classical_barrier_to_nonradiative_capture_eV": 0.01, "emission_peak_if_radiative_eV": null, "emission_width_at_300_K_eV": null}, "further_charges_may_be_stable": true}}, "DD-RSH-CAM": {"method": {"name": "DD-RSH-CAM supercell at one k-point, with the atoms relaxed from where r²SCAN left them after a search in PBEsol, and corrected for its size, with r²SCAN's changes of energy in a larger supercell of 144 atoms", "program": "Our DFT code, after the semilocal runs in VASP 6.6.1, with our own scripts for the search, the relaxations and the size correction", "known_error": "As it's run here, 20 levels of single acceptors were 0.53 eV from measured ones on average, or 122% of their mean depth, and mostly too deep. We count that as a miss. It gave no value for 4 more, which may be the harder ones. The tests of the method as it's run here weren't blind: the calculation, and our rules for which values count, were refined after results on those cases had been seen, though nothing was fitted to them. Localised holes have come out over 1 eV too deep, which for Li in MgO is over 150% of the measured depth."}, "values": {"host_band_gap_eV": 4.14, "stable_charges": [3, 2, 0, -1], "transition_levels": [{"charges": "+3/+2", "above_valence_band_eV": 1.58, "below_conduction_band_eV": 2.56}, {"charges": "+2/0", "above_valence_band_eV": 2.14, "below_conduction_band_eV": 2.01}, {"charges": "0/-1", "above_valence_band_eV": 2.68, "below_conduction_band_eV": 1.46}], "capture_of_a_carrier": {"charge_before": 0, "captures": "electron", "zero_phonon_line_eV": 1.46, "relaxation_energy_eV": 1.28, "mean_phonon_energy_meV": 63, "huang_rhys_factor": 20.4, "classical_barrier_to_nonradiative_capture_eV": 0.01, "emission_peak_if_radiative_eV": null, "emission_width_at_300_K_eV": null}, "further_charges_may_be_stable": true}}}, "agreement": "The functionals r²SCAN, HSE06 and DD-RSH-CAM agree that this defect can turn positive (a donor level) or negative (an acceptor level), and that it is stable at a charge of +3, +2, 0 and −1. A level counts here however deep it is, and needn't dope the crystal. Further charges may be stable in each. Of the levels that can be compared, (+3/+2) differs most: r²SCAN, HSE06 and DD-RSH-CAM put it 15%, 22% and 38% of the way up their gaps, and differ by 23% of the gap. Levels that aren't settled in r²SCAN are left out of this comparison, and may differ more. These results aren't independent: the hybrids start from r²SCAN's structures and spins, or from each other's, and try no other charge, and r²SCAN takes HSE06's band edges.", "formation_energy_from_the_elements_in_mid_gap": {"about": "The guest comes from its element at 0 K, and any atom that it replaces returns to its own, so no compound limits their chemical potentials. The Fermi level is in the middle of HSE06's gap, and each method has its own lowest charge there. The elements have r²SCAN's structures and magnetic orders in each method, but for weak moments and moves worth under 0.05 eV, and any change that r²SCAN found in a larger supercell is added in each. Unless it's noted otherwise, the r²SCAN and rev-vdW-DF2 values are VASP's, shifted by our DFT code's difference from it on single points in r²SCAN. The HSE06 value comes from the same code and supercells as its levels, with no dispersion forces. The rev-vdW-DF2 value comes from single points in VASP on r²SCAN's structures and spins, at each charge within 0.5 eV of the lowest in r²SCAN. HSE06's and rev-vdW-DF2's formation energies haven't been checked against measurements. The charge in mid-gap is 0 in r²SCAN, −1 in HSE06.", "r²SCAN": {"program": "VASP, shifted towards our DFT code", "charge": 0, "energy_eV": 3.18}, "HSE06": {"program": "our DFT code", "charge": -1, "energy_eV": 3.02, "by_charge_with_fermi_level_at_valence_band_top_eV": {"+3": -0.04, "+2": 0.6, "0": 3.05, "−1": 4.45}}, "rev-vdW-DF2": {"no_value": "In r²SCAN the state in mid-gap has a localised carrier that this functional isn't expected to hold, so it wasn't run."}, "agreement": {"on_the_sign": "they agree", "spread_eV": 0.16, "spread_as_percent_of_the_mean_size": 5}}, "explaining_quantities": {"about": "These are for the first supercell, and the charges that came out stable, except those whose energy is only an estimate. Each functional relaxes from the last one's structure, and stops once it's predicted to gain under 8 meV more (16 in r²SCAN, after its first step), so distances may be a few hundredths of an Å off its own minimum, or still the last one's. One k-point can split bonds that should be equal, by as much as 6% for a soft centre in a narrow gap, and so a splitting of that size doesn't show a real distortion. A guest's move off its site may be false too. Orbitals are Kohn–Sham ones at the supercell's one k-point, which misses the band edges, and count from that functional's own valence-band top with no correction for the cell's charge, so they aren't transition levels. The nearest atoms needn't all be bonded.", "host_band_edges_on_r²SCAN's_structure_with_the_mean_potentials_aligned": {"r²SCAN": {"valence_band_top_eV": 0.0, "conduction_band_bottom_eV": 1.8}, "HSE06": {"valence_band_top_eV": -0.92, "conduction_band_bottom_eV": 1.93}}, "host_static_permittivity_in_r²SCAN_principal_values": [9.6, 12.0, 12.0], "r²SCAN": {"moments_and_shares": "within VASP's atomic spheres", "nearest_atoms_of_the_replaced_atom_Å": {"O": [2.06, 2.06, 2.07, 2.07, 2.07, 2.07]}, "by_charge": {"+3": {"nearest_atoms_Å": {"O": [1.42, 1.45, 1.46, 1.75, 2.6], "Sn": [2.56]}, "guest_off_its_site_Å": 0.92, "largest_move_of_a_host_atom_Å": 1.7, "the_cell's_moment_μB": 0, "highest_filled_orbital": {"eV": -0.21, "percent_on_the_guest": 0}, "lowest_empty_orbital": {"eV": 1.82, "percent_on_the_guest": 0}}, "+2": {"nearest_atoms_Å": {"O": [1.47, 1.48, 1.5, 1.57, 2.48], "Sn": [2.62]}, "guest_off_its_site_Å": 0.8, "largest_move_of_a_host_atom_Å": 1.63, "the_cell's_moment_μB": 1, "moment_on_the_guest_μB": -0.01, "highest_filled_orbital": {"eV": -0.14, "percent_on_the_guest": 0}, "lowest_empty_orbital": {"eV": 1.33, "percent_on_the_guest": 0}}, "0": {"nearest_atoms_Å": {"O": [1.4, 1.41, 1.42, 2.69, 2.86, 2.86]}, "guest_off_its_site_Å": 1.15, "largest_move_of_a_host_atom_Å": 0.42, "percent_of_the_trapped_carrier_on_the_guest": 0}, "-1": {"nearest_atoms_Å": {"O": [1.41, 1.42, 1.42, 2.69, 2.85, 2.85]}, "guest_off_its_site_Å": 1.12, "largest_move_of_a_host_atom_Å": 0.41, "the_cell's_moment_μB": 0, "highest_filled_orbital": {"eV": 0.53, "percent_on_the_guest": 0}, "lowest_empty_orbital": {"eV": 2.81, "percent_on_the_guest": 0}}}}, "HSE06": {"moments_and_shares": "Hirshfeld's and Voronoi's, in our DFT code", "nearest_atoms_of_the_replaced_atom_Å": {"O": [2.06, 2.06, 2.06, 2.06, 2.06, 2.06]}, "by_charge": {"+3": {"nearest_atoms_Å": {"O": [1.41, 1.44, 1.45, 1.78, 2.58], "Sn": [2.54]}, "guest_off_its_site_Å": 0.95, "largest_move_of_a_host_atom_Å": 1.73, "the_cell's_moment_μB": 0, "highest_filled_orbital": {"eV": -0.2, "percent_on_the_guest": 0}, "lowest_empty_orbital": {"eV": 3.59, "percent_on_the_guest": 0}}, "+2": {"nearest_atoms_Å": {"O": [1.45, 1.46, 1.49, 1.61, 2.47], "Sn": [2.59]}, "guest_off_its_site_Å": 0.86, "largest_move_of_a_host_atom_Å": 1.64, "the_cell's_moment_μB": 1, "moment_on_the_guest_μB": 0.01, "highest_filled_orbital": {"eV": 0.02, "percent_on_the_guest": 0}, "lowest_empty_orbital": {"eV": 2.97, "percent_on_the_guest": 1}}, "0": {"nearest_atoms_Å": {"O": [1.4, 1.41, 1.42, 2.68, 2.91, 2.91]}, "guest_off_its_site_Å": 1.17, "largest_move_of_a_host_atom_Å": 0.43, "the_cell's_moment_μB": 1, "moment_on_the_guest_μB": 0.0, "highest_filled_orbital": {"eV": 0.21, "percent_on_the_guest": 0}, "lowest_empty_orbital": {"eV": 2.35, "percent_on_the_guest": 0}}, "-1": {"nearest_atoms_Å": {"O": [1.41, 1.41, 1.41, 2.68, 2.91, 2.91]}, "guest_off_its_site_Å": 1.15, "largest_move_of_a_host_atom_Å": 0.42, "the_cell's_moment_μB": 0, "highest_filled_orbital": {"eV": 0.46, "percent_on_the_guest": 0}, "lowest_empty_orbital": {"eV": 3.9, "percent_on_the_guest": 1}}}}, "DD-RSH-CAM": {"moments_and_shares": "Hirshfeld's and Voronoi's, in our DFT code", "nearest_atoms_of_the_replaced_atom_Å": {"O": [2.06, 2.06, 2.06, 2.06, 2.07, 2.07]}, "by_charge": {"+3": {"nearest_atoms_Å": {"O": [1.41, 1.43, 1.45, 1.78, 2.61], "Sn": [2.52]}, "guest_off_its_site_Å": 0.96, "largest_move_of_a_host_atom_Å": 1.76, "the_cell's_moment_μB": 0, "highest_filled_orbital": {"eV": -0.15, "percent_on_the_guest": 0}, "lowest_empty_orbital": {"eV": 4.97, "percent_on_the_guest": 0}}, "+2": {"nearest_atoms_Å": {"O": [1.44, 1.45, 1.48, 1.62, 2.48], "Sn": [2.57]}, "guest_off_its_site_Å": 0.89, "largest_move_of_a_host_atom_Å": 1.65, "the_cell's_moment_μB": 1, "moment_on_the_guest_μB": 0.01, "highest_filled_orbital": {"eV": 0.17, "percent_on_the_guest": 0}, "lowest_empty_orbital": {"eV": 5.04, "percent_on_the_guest": 1}}, "0": {"nearest_atoms_Å": {"O": [1.4, 1.41, 1.41, 2.65, 2.96, 2.96]}, "guest_off_its_site_Å": 1.19, "largest_move_of_a_host_atom_Å": 0.43, "the_cell's_moment_μB": 1, "moment_on_the_guest_μB": 0.0, "highest_filled_orbital": {"eV": 0.31, "percent_on_the_guest": 0}, "lowest_empty_orbital": {"eV": 4.6, "percent_on_the_guest": 0}}, "-1": {"nearest_atoms_Å": {"O": [1.4, 1.41, 1.4, 2.65, 2.98, 2.99]}, "guest_off_its_site_Å": 1.19, "largest_move_of_a_host_atom_Å": 0.44, "the_cell's_moment_μB": 0, "highest_filled_orbital": {"eV": 0.51, "percent_on_the_guest": 0}, "lowest_empty_orbital": {"eV": 5.25, "percent_on_the_guest": 1}}}}}, "structure": {"host": {"relaxed_in": "r²SCAN", "relaxed_by": "our DFT code", "cell": {"a": 4.759, "c": 3.201}, "sites": [["Sn", "2a", 0, 0, 0], ["O", "4f", 0.3059, 0.3059, 0]], "starting_structure": "a measured one from the Crystallography Open Database"}, "defect_in_r²SCAN": {"supercell_vectors_Å": [[9.519, 0.0, 0.0], [0.0, 9.519, 0.0], [0.0, 0.0, 9.603]], "the_16_nearest_atoms_from_the_guest_by_charge_Å": {"+3": [["O", 0.89, 0.94, 0.59], ["O", 0.53, -1.09, -0.79], ["O", -1.13, 0.52, -0.77], ["O", -0.85, -0.77, 1.32], ["Sn", -0.45, -0.4, -2.49], ["O", -1.64, -1.8, 0.9], ["O", 0.37, -1.23, 2.27], ["O", 1.02, 1.06, -2.54], ["Sn", 1.95, 1.99, -0.95], ["Sn", 1.95, -2.72, -0.88], ["O", -1.83, 2.85, 0.76], ["Sn", -2.74, 1.96, -0.86], ["O", 2.88, -1.85, 0.73], ["Sn", 1.91, 1.94, 2.26], ["O", 3.43, 0.53, -0.89], ["O", 0.49, 3.44, -0.89]], "+2": [["O", 0.95, 0.98, 0.53], ["O", 0.59, -1.07, -0.83], ["O", -1.03, 0.61, -0.91], ["O", -0.91, -0.59, 1.14], ["O", -1.66, -1.69, 0.75], ["Sn", -0.31, -0.36, -2.57], ["O", 0.81, -1.15, 2.34], ["Sn", 2.04, 2.0, -0.99], ["O", 1.16, 1.09, -2.61], ["Sn", -2.61, 2.0, -0.94], ["O", -1.71, 2.9, 0.7], ["Sn", 2.05, -2.66, -0.91], ["Sn", 2.01, 1.94, 2.21], ["O", -1.74, -1.82, -2.55], ["O", 3.05, -1.83, 0.66], ["O", 0.61, 3.48, -0.96]], "0": [["O", 1.36, 0.36, 0.0], ["O", -0.65, -0.05, 1.25], ["O", -0.66, -0.06, -1.26], ["O", -1.41, 2.29, 0.0], ["O", 1.04, -2.1, 1.64], ["O", 1.06, -2.09, -1.64], ["O", -1.41, -2.53, 0.0], ["Sn", -2.28, 1.27, 1.57], ["Sn", -2.27, 1.27, -1.57], ["Sn", 2.45, 1.24, 1.62], ["Sn", 2.45, 1.23, -1.62], ["O", -3.25, 0.35, 0.0], ["O", 1.0, 2.69, 1.59], ["O", 1.01, 2.69, -1.6], ["Sn", 0.17, -1.2, -3.13], ["Sn", 0.17, -1.2, 3.13]], "-1": [["O", 1.36, 0.37, 0.0], ["O", -0.65, -0.05, -1.26], ["O", -0.65, -0.04, 1.26], ["O", -1.41, 2.29, 0.0], ["O", 1.11, -2.04, -1.66], ["O", 1.11, -2.04, 1.66], ["O", -1.39, -2.6, 0.0], ["Sn", -2.28, 1.28, -1.57], ["Sn", -2.28, 1.28, 1.58], ["Sn", 2.45, 1.26, -1.61], ["Sn", 2.45, 1.26, 1.62], ["O", -3.25, 0.37, 0.0], ["O", 1.01, 2.71, 1.59], ["O", 1.01, 2.71, -1.59], ["Sn", 0.18, -1.17, -3.13], ["Sn", 0.18, -1.17, 3.14]]}}}, "notes": {"on all the methods": ["Charges from +3 to −1 were calculated, in a supercell of 72 atoms whose images lie 9.5 Å apart. There, at one mean-value k-point, away from Γ, VASP relaxed 75 defect structures with PBEsol, and then, with r²SCAN, the best at each charge that the defect held. A relaxation stops, often at its first step in the second functional, once it is predicted to gain under 4 meV more in the first or 8 meV in the second (16 after its first step), and that gain is counted. One that runs out of steps may have up to 50 meV left. The size correction (after Kumagai and Oba) uses a static permittivity of 9.6 to 12.0 by axis. Of the structures in PBEsol, 40 began from random distortions, at charges of +3, +2, 0 and −1, and 16 of these came to no usable end. Where PBEsol left other forms near the best there, the lowest few were relaxed in r²SCAN too. Last, ten in PBEsol began from the best structure of a nearby charge. That stage found no clearly lower state that is counted.", "The search didn't go past a charge of +3, at which two O are bonded to each other. Such a state can often take a further hole, so a higher charge may be stable.", "This B has no valence electron left to give once the defect's charge is −1, so at +3 the further holes are on the host's atoms.", "Only the nearest neighbours are listed, so longer bonds may be left out.", "Every value leaves out spin–orbit coupling, which in r²SCAN hardly changes the host's gap.", "The host was relaxed with its symmetry kept. On a coarser k-mesh that both codes took, VASP's gap with the supercell's PAW files differs from our DFT code's in HSE06 by −0.016 eV (−0.5%), and in DD-RSH-CAM by −0.038 eV (−0.9%).", "DD-RSH-CAM's share of exact exchange comes from the electronic permittivity in r²SCAN, and wasn't made self-consistent. Fitted to the screening in the random-phase approximation on r²SCAN's bands, its inverse range is 1.46 Å⁻¹.", "The search can still miss a lower structure. In 91 settled defects of a random sample, twelve further random starting structures at each charge that they held lowered the least energy at some Fermi level by over 0.1 eV in 11, in r²SCAN's first supercell. The median of those falls was 0.4 eV (17% of the gap), and the largest 1.9 eV. Counting unstable charges too, 27 of 424 states fell by over 0.1 eV. This record's values include no such further random structures.", "To scale any error here, 0.1 eV is 3.5% of this crystal's gap in HSE06. The tests and other runs of ours that the methods' notes cite mostly used earlier builds of the programs."], "on r²SCAN": ["Aligned by the mean electrostatic potential, HSE06's valence-band top lies 0.92 eV below r²SCAN's, and its conduction-band bottom 0.13 eV above r²SCAN's, whose gap is 1.80 eV with the supercell's settings. Unless it is said below, a deep level stays put while those edges move, so its depth changes by that edge's shift.", "With r²SCAN, VASP also relaxed the states that are stable or nearly so in a larger supercell, of 144 atoms whose images lie 13.5 Å apart, and corrected them likewise. That changed their energies by +0.15 eV at +3, +0.04 eV at +2, +0.04 eV at +1, −0.09 eV at 0, +0.06 eV at 0 with the hole trapped, −0.09 eV at 0 with the hole trapped in another way and −0.06 eV at −1. The results include those changes, while the structures and the relaxation that follows a capture are the first cell's. Any other charge takes the change of the nearest one that was repeated without a trapped carrier. Counting from the valence-band top, the first cell alone gave (+3/+2) at 0.53 eV; (+2/0) unsettled at 1.14 eV; (0/−1) at 1.58 eV. A still larger cell might move (+3/+2) by up to as much again, either way.", "The level (+2/0) isn't settled, since if the localised hole comes out too deep, it comes out too near the valence band. The crossing (+2/−1) doesn't depend on that, and lies 1.26 eV above the valence-band top. At the level (0/−1) the hole is localised on a single O (one with 2 Sn neighbours). Its energy is taken from the orbital that it empties, in the distorted cell with that orbital filled, since r²SCAN would spread it out, and moves with the valence-band top from r²SCAN to HSE06.", "At a charge of −1, it has 3 O at 1.41 Å, where Sn had 6 O at 2.06 Å (of which 3 O are now 2.85 to 2.95 Å away), and lies 1.1 Å off the site. At a charge of +2, with one unpaired electron and 74% of the atoms' spin on two O, it has 4 O at 1.47 to 1.57 Å, where Sn had 6 O at 2.06 Å (of which 2 O are now 2.48 to 2.73 Å away), and lies 0.8 Å off the site, and one O atom has moved 1.6 Å towards the defect's site, and two O have formed a bond of 1.39 Å. At a charge of +3, it has 4 O at 1.42 to 1.75 Å, where Sn had 6 O at 2.06 Å (of which 2 O are now 2.60 Å away), and lies 0.9 Å off the site, and one O atom has moved 1.7 Å towards the defect's site, and two O have formed a bond of 1.36 Å. At a charge of 0 the defect has the localised hole. 80% of its orbital is on one O. The O's 2 bonds to Sn, of 1.97 Å, lengthen by 0.11 Å.", "At a charge of 0 the defect can capture an electron from the conduction-band bottom, which frees 1.27 eV. The atoms then move, by 1.7 amu^½ Å in mass-weighted distance, and give 0.79 eV to phonons, so the emission peaks at 0.48 eV. Of that relaxation, 0.28 eV is the correction for the cell's size, mostly for the ions' polarisation beyond it. The motion and its forces are only those within the cell. By the forces that set off that motion, the phonons' mean energy is 64 meV, and so the Huang–Rhys factor is 12. That makes the band 0.53 eV wide at half its height in the cold, and 0.58 eV at 300 K. The two states' parabolas cross 0.07 eV up, which is the classical barrier to capture without light. Any error in HSE06's gap passes into these energies. Stiff modes rule the phonons' mean energy, so the Huang–Rhys factor is a lower bound. By these energies so much of what the capture frees goes to phonons that it would hardly give light, so its peak and width are only for information. In our tests of an earlier version of this method in GaN, emission peaks were 0.15 to 0.9 eV too low, or 4 to 26% of its gap.", "By this method a hole also traps itself in the perfect crystal, by 0.19 eV, so no more than the rest of its depth binds it to the defect.", "These numbers aren't settled, and are only for information. Counted from the valence-band top, the runs put the level (+2/0) at 1.09 eV.", "O₂ is taken as no richer than at 1000 K and 1 bar, and all else is at 0 K.", "The level (+3/+2) lies inside r²SCAN's own valence band, and would leave the gap if it moved with that edge to HSE06's. HSE06 often makes so wide a gap too narrow, by a few tenths of an eV or, in the widest, by over 2 eV, so levels may lie further from one edge or both than is given, and one just inside the true gap may be missed. The edges' error also passes into the formation energies of charged states, and of those with a shallow or localised carrier.", "At a charge of +3 or +2, some of the holes are in a bond between the host's own O atoms. In r²SCAN the lowest such bond that we found in the perfect crystal, calculated likewise, has its own level (+2/0) 0.38 eV below the valence-band top.", "The chemical potentials rest on energies at 0 K in r²SCAN, by our DFT code, of the elements, the host and any competing phases, each relaxed within its symmetry and searched for lower magnetic states in small cells. Those phases were picked from lists of known and predicted crystals by earlier calculations and learned potentials' estimates, so one may have been missed. Unmeasured cells that seem to be only the host with a little of the guest weren't counted.", "Between the charges +3 and +2 this B's Bader charge changes by only 0.01 e, so the carriers that make that difference probably lie mostly on the host's atoms.", "Between the charges +2 and −1 this B's Bader charge changes by only 0.01 e, so the carriers that make that difference probably lie mostly on the host's atoms."], "on HSE06": ["Our DFT code then relaxed the perfect cell and seven of the defect's structures in HSE06, on the same lattice. The perfect cell's atoms hardly moved. The valence-band top and the gap of 2.86 eV are HSE06's by our DFT code for the crystal's own cell, whose atoms were relaxed likewise, but on a k-mesh and with its symmetry kept. That widened the gap by 0.01 eV.", "At each structure's end our DFT code searched for a lower electronic state, with the net spin free. The atoms were held in that search, so it can miss a state that is lower only once they have moved. For the states that count it found none more than 0.03 eV lower.", "With r²SCAN, VASP also relaxed the states that are stable or nearly so in a larger supercell, of 144 atoms whose images lie 13.5 Å apart, and corrected them likewise. That changed their energies by +0.15 eV at +3, +0.04 eV at +2, +0.04 eV at +1, −0.09 eV at 0 and −0.06 eV at −1. HSE06 wasn't run in that cell, and its energies at those charges are given the same changes. A still larger cell might move a level by up to as much again, either way. Any other charge takes the change of the nearest one that was repeated without a trapped carrier. Where its own hole is spread and not trapped, that state takes the change of the one without it.", "As the Fermi level rises through the gap, the defect's charge goes from +3 to +2, then 0, then −1. (+3/+2) lies 0.64 eV above the valence-band top and 2.23 eV below the conduction-band bottom. (+2/0) lies 1.22 eV above the valence-band top and 1.64 eV below the conduction-band bottom. It takes more than one electron at once (negative U), and there the charge +1 lies 0.55 eV higher. (0/−1) lies 1.41 eV above the valence-band top and 1.46 eV below the conduction-band bottom.", "Counting from the valence-band top, the study from r²SCAN's energies, in HSE06's gap of 2.85 eV on r²SCAN's structure, has (+3/+2) at 0.42 eV; (+2/0) unsettled at 1.09 eV; (0/−1) at 1.58 eV. That study's energy at a charge of 0 isn't plain r²SCAN's, whose self-interaction tends to spread a carrier. The trapped hole's energy is taken from its orbital, as calculated in the same structure without that carrier.", "At a charge of −1, it has 3 O at 1.41 Å, where Sn had 6 O at 2.06 Å (of which 3 O are now 2.91 to 3.01 Å away), and lies 1.1 Å off the site. At a charge of 0, with one unpaired electron and 87% of the atoms' spin on one O, it has 3 O at 1.41 Å, where Sn had 6 O at 2.06 Å (of which 3 O are now 2.91 Å away), and lies 1.2 Å off the site. At a charge of +2, with one unpaired electron and 81% of the atoms' spin on two O, it has 4 O at 1.45 to 1.61 Å, where Sn had 6 O at 2.06 Å (of which 2 O are now 2.47 to 2.84 Å away), and lies 0.9 Å off the site, and one O atom has moved 1.6 Å towards the defect's site, and two O have formed a bond of 1.30 Å. At a charge of +3, it has 4 O at 1.41 to 1.78 Å, where Sn had 6 O at 2.06 Å (of which 2 O are now 2.58 to 2.65 Å away), and lies 0.9 Å off the site, and one O atom has moved 1.7 Å towards the defect's site, and two O have formed a bond of 1.37 Å.", "At a charge of +1 it can rearrange, but the best such structure that was found misses being stable by 0.55 eV where it comes nearest: it has 4 O at 1.49 to 1.58 Å, where Sn had 6 O at 2.06 Å (of which 2 O are now 2.40 to 2.79 Å away), and lies 0.7 Å off the site, and one O atom has moved 1.6 Å towards the defect's site, and two O have formed a bond of 1.45 Å.", "The defect's own relaxation in HSE06 gained 0.20 eV at +3, 0.14 eV at +2, 0.04 eV at +1, 0.06 eV at 0 and 0.04 eV at −1. With self-interaction taken out, the study in r²SCAN traps a hole 1.58 eV from the valence-band top, at a charge of 0. Methods can differ by half an eV or more on such a carrier, even on one structure.", "At a charge of 0 the defect can capture an electron from the conduction-band bottom, which frees 1.46 eV. The atoms then move, by 2.0 amu^½ Å in mass-weighted distance, and give 1.20 eV to phonons, so the emission peaks at 0.25 eV. Of that relaxation, 0.32 eV is the correction for the cell's size, mostly for the ions' polarisation beyond it. The motion and its forces are only those within the cell. By the forces that set off that motion, the phonons' mean energy is 62 meV, and so the Huang–Rhys factor is 20. That makes the band 0.64 eV wide at half its height in the cold, and 0.70 eV at 300 K. The two states' parabolas cross 0.01 eV up, which is the classical barrier to capture without light. Any error in HSE06's gap passes into these energies. Stiff modes rule the phonons' mean energy, so the Huang–Rhys factor is a lower bound. By these energies so much of what the capture frees goes to phonons that it would hardly give light, so its peak and width are only for information. This hybrid's light, as it's calculated here, wasn't checked against measurement.", "HSE06 often makes so wide a gap too narrow, by a few tenths of an eV or, in the widest, by over 2 eV, so levels may lie further from one edge or both than is given, and one just inside the true gap may be missed.", "The search can miss holes that are trapped on separate anions, and the hybrid was given a further start for them only where its notes say so, on one choice of atoms. So a state with several holes may lie lower than any here, by some tenths of an eV or more, which would move or add levels on the valence band's side.", "At a charge of +3 or +2, some of the holes are in a bond between the host's own O atoms. In HSE06 the lowest such bond that we found in the perfect crystal, calculated likewise, has its own level (+2/0) 0.28 eV below the valence-band top. To move two of the defect's holes into one far away would cost 2.98 eV at +3 and 3.02 eV at +2. The perfect crystal wasn't tried with several such bonds, which may attract each other, so a level at which a second one forms may still be the host's."], "on DD-RSH-CAM": ["Our DFT code then relaxed the perfect cell and seven of the defect's structures in DD-RSH-CAM, on the same lattice. The perfect cell's atoms moved by up to 0.01 Å, which gained 0.02 eV, and the defect's structures were given the same moves beforehand. The valence-band top and the gap of 4.14 eV are DD-RSH-CAM's by our DFT code for the crystal's own cell, whose atoms were relaxed likewise, but on a k-mesh and with its symmetry kept. That widened the gap by 0.02 eV. DD-RSH-CAM's share of exact exchange falls from 100% at short range to 24% at long range, which is the inverse of the crystal's electronic permittivity, and is half way between at 0.3 Å.", "At each structure's end our DFT code searched for a lower electronic state, with the net spin free. The atoms were held in that search, so it can miss a state that is lower only once they have moved. For the states that count it found none more than 0.03 eV lower.", "With r²SCAN, VASP also relaxed the states that are stable or nearly so in a larger supercell, of 144 atoms whose images lie 13.5 Å apart, and corrected them likewise. That changed their energies by +0.15 eV at +3, +0.04 eV at +2, +0.04 eV at +1, −0.09 eV at 0 and −0.06 eV at −1. DD-RSH-CAM wasn't run in that cell, and its energies at those charges are given the same changes. A still larger cell might move a level by up to as much again, either way. Any other charge takes the change of the nearest one that was repeated without a trapped carrier. Where its own hole is spread and not trapped, that state takes the change of the one without it.", "As the Fermi level rises through the gap, the defect's charge goes from +3 to +2, then 0, then −1. (+3/+2) lies 1.58 eV above the valence-band top and 2.56 eV below the conduction-band bottom. (+2/0) lies 2.14 eV above the valence-band top and 2.01 eV below the conduction-band bottom. It takes more than one electron at once (negative U), and there the charge +1 lies 0.30 eV higher. (0/−1) lies 2.68 eV above the valence-band top and 1.46 eV below the conduction-band bottom.", "Counting from the valence-band top, the study from r²SCAN's energies, in HSE06's gap of 2.9 eV, has (+3/+2) at 0.42 eV; (+2/0) unsettled at 1.09 eV; (0/−1) at 1.58 eV. That puts (+3/+2) 2.44 eV and (0/−1) 1.27 eV below HSE06's conduction-band bottom. That study's energy at a charge of 0 isn't plain r²SCAN's, whose self-interaction tends to spread a carrier. The trapped hole's energy is taken from its orbital, as calculated in the same structure without that carrier.", "At a charge of −1, it has 3 O at 1.40 Å, where Sn had 6 O at 2.06 Å (of which 3 O are now 2.98 to 3.09 Å away), and lies 1.2 Å off the site. At a charge of 0, with one unpaired electron and 91% of the atoms' spin on one O, it has 3 O at 1.41 Å, where Sn had 6 O at 2.06 Å (of which 3 O are now 2.96 Å away), and lies 1.2 Å off the site. At a charge of +2, with one unpaired electron and 89% of the atoms' spin on two O, it has 4 O at 1.44 to 1.62 Å, where Sn had 6 O at 2.06 Å (of which 2 O are now 2.48 to 2.92 Å away), and lies 0.9 Å off the site, and one O atom has moved 1.6 Å towards the defect's site, and two O have formed a bond of 1.28 Å. At a charge of +3, it has 4 O at 1.41 to 1.78 Å, where Sn had 6 O at 2.06 Å (of which 2 O are now 2.61 to 2.65 Å away), and lies 1.0 Å off the site, and one O atom has moved 1.8 Å towards the defect's site, and two O have formed a bond of 1.36 Å.", "The defect's own relaxation in DD-RSH-CAM gained 0.42 eV at +3, 0.38 eV at +2, 0.47 eV at +1, 0.42 eV at 0 and 0.15 eV at −1. With self-interaction taken out, the study in r²SCAN traps a hole 1.58 eV from the valence-band top, at a charge of 0. Methods can differ by half an eV or more on such a carrier, even on one structure.", "At a charge of 0 the defect can capture an electron from the conduction-band bottom, which frees 1.46 eV. The atoms then move, by 1.9 amu^½ Å in mass-weighted distance, and give 1.28 eV to phonons, so the emission peaks at 0.18 eV. Of that relaxation, 0.33 eV is the correction for the cell's size, mostly for the ions' polarisation beyond it. The motion and its forces are only those within the cell. By the forces that set off that motion, the phonons' mean energy is 63 meV, and so the Huang–Rhys factor is 20. That makes the band 0.67 eV wide at half its height in the cold, and 0.73 eV at 300 K. The two states' parabolas cross 0.01 eV up, which is the classical barrier to capture without light. Any error in DD-RSH-CAM's gap passes into these energies. Stiff modes rule the phonons' mean energy, so the Huang–Rhys factor is a lower bound. By these energies so much of what the capture frees goes to phonons that it would hardly give light, so its peak and width are only for information. This hybrid's light, as it's calculated here, wasn't checked against measurement.", "In our tests on oxides of Zn, Cd or main-group metals, DD-RSH-CAM's gap was usually wider than the measured one, in nine of them by 0.7 eV on average. So this gap may be too wide, and levels may lie nearer one edge or both than is given.", "The search can miss holes that are trapped on separate anions, and the hybrid was given a further start for them only where its notes say so, on one choice of atoms. So a state with several holes may lie lower than any here, by some tenths of an eV or more, which would move or add levels on the valence band's side.", "At a charge of +3 or +2, some of the holes are in a bond between the host's own O atoms. In DD-RSH-CAM the lowest such bond that we found in the perfect crystal, calculated likewise, has its own level (+2/0) 0.72 eV above the valence-band top. To move two of the defect's holes into one far away would cost 2.57 eV at +3 and 2.82 eV at +2. The perfect crystal wasn't tried with several such bonds, which may attract each other, so a level at which a second one forms may still be the host's."]}, "run_times": ["HSE06 single point, with a search for lower states, in our DFT code (72 atoms): 282 s on 8 vCPUs (AMD EPYC).", "HSE06 relaxation, with a search for lower states, in our DFT code, 8 runs (72 atoms): 14 to 37 s each on one H200.", "HSE06 band edges of the host in our DFT code (6 atoms): 7 s on 16 vCPUs (AMD EPYC).", "HSE06 relaxation of the host's own cell in our DFT code (6 atoms): 16 s on 8 vCPUs (AMD EPYC).", "HSE06 band edges of the host in our DFT code (6 atoms): 15 s on 8 vCPUs (AMD EPYC).", "DD-RSH-CAM single point, with a search for lower states, in our DFT code (72 atoms): 334 s on 8 vCPUs (AMD EPYC).", "DD-RSH-CAM relaxation, with a search for lower states, in our DFT code (72 atoms): 16 s on one H100.", "DD-RSH-CAM band edges of the host in our DFT code (6 atoms): 11 s on 16 vCPUs (AMD EPYC).", "DD-RSH-CAM relaxation of the host's own cell in our DFT code (6 atoms): 16 s on 8 vCPUs (AMD EPYC).", "DD-RSH-CAM band edges of the host in our DFT code (6 atoms): 15 s on 8 vCPUs (AMD EPYC).", "DD-RSH-CAM relaxation, with a search for lower states, in our DFT code, 7 runs (72 atoms): 21 to 52 s each on one H200.", "HSE06 single point, with a search for lower states, in our DFT code (72 atoms): 10 s on one H200.", "DD-RSH-CAM single point, with a search for lower states, in our DFT code (72 atoms): 11 s on one H200.", "HSE06 single point of a reference in our DFT code, 2 runs (2 to 12 atoms): 20 to 22 s each on 8 vCPUs (AMD EPYC).", "r²SCAN single point, with a search for lower states, in our DFT code, 5 runs (72 atoms): 32 to 70 s each on 8 vCPUs (AMD EPYC).", "r²SCAN single point of a reference in our DFT code, 2 runs (2 to 12 atoms): 3 to 4 s each on 8 vCPUs (AMD EPYC).", "G₀W₀ of the host in our DFT code (6 atoms): 6 s on 16 vCPUs (AMD EPYC).", "G₀W₀ of a doped supercell in our DFT code (72 atoms): 132 s on 16 vCPUs (AMD EPYC)."]}